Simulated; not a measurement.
{"formula": "BiCoVO5", "space_group": "P-1", "property": "refractive index and optical absorption", "method": {"name": "r²SCAN+U by independent particles, moved to HSE06's gap, without excitons, local fields, phonons or spin–orbit coupling", "program": "dft", "known_error": "We have no test on magnets, and in our tests on 54 other crystals with direct gaps over 1.2 eV, it missed the refractive index measured below the gap by 3% on average."}, "notes": ["In a magnet one shift for all transitions is crude, and those within an ion's own shell, which colour many such crystals, are missing. If p, d or f levels of Bi form a band edge, spin–orbit coupling mixes them, which can brighten a weak or forbidden transition, though not one that parity forbids.", "Spin–orbit coupling, which is left out, narrows the band gap by an estimated 0.06 eV, and may move the onsets by as much.", "The onsets share the error of HSE06's gap. In our tests on 44 magnetic insulators of 3d metals, HSE06 missed the measured gap, mostly an edge of absorption, by 0.7 eV on average, and was usually too wide.", "The remaining notes are on the crystal's structure and ground state.", "In our tests on oxides, the gap in r²SCAN with a U missed measured ones by 0.5 eV on average, and was about as often too wide as too narrow.", "r²SCAN+U can choose the wrong magnetic order, or give one to a crystal that really has none."], "structure": {"cell": {"a": 5.251, "b": 6.881, "c": 6.949, "alpha": 110.25, "beta": 107.5, "gamma": 96.24}, "sites": [["Bi", "2i", 0.0974, 0.2612, 0.0336], ["Co", "2i", 0.3314, 0.8734, 0.7373], ["V", "2i", 0.3394, 0.3142, 0.6079], ["O", "2i", 0.0792, 0.2793, 0.3673], ["O", "2i", 0.2312, 0.1558, 0.7292], ["O", "2i", 0.2693, 0.0026, 0.0498], ["O", "2i", 0.3818, 0.7494, 0.4418], ["O", "2i", 0.4329, 0.5817, 0.7862]], "relaxed_in": "r²SCAN+U (U = 2.3 eV on Co and 1 eV on V)", "starting_structure": "a calculated one from the Open Quantum Materials Database"}, "values": {"refractive_index_at_long_wavelengths": 2.21, "electronic_permittivity": 4.9, "refractive_index_at_589_nm": 2.31, "refractive_index_at_589_nm_by_polarisation": {"at 33° from b": 2.28, "at 44° from c": 2.29, "at 43° from a": 2.34}, "birefringence_at_long_wavelengths": 0.053, "birefringence_at_589_nm": 0.063, "abbe_number": 17, "onset_of_direct_absorption_at_1_per_μm_eV": 3.6, "onset_above_band_gap_eV": 0.14, "onset_of_direct_absorption_at_10_per_μm_eV": 3.86, "direct_absorption_at_589_nm_per_μm": 0, "efficiency_of_an_ideal_solar_cell_0.5_μm_thick_by_direct_absorption_percent": 0.9}, "ground_state": {"method": "r²SCAN+U", "program": "dft", "energy_above_hull_meV_per_atom": 0, "magnetic_order": "antiferromagnetic"}, "notes_on_the_results": {"notes": ["Every transition is moved up by 0.78 eV, which makes the least direct gap 3.55 eV, as in HSE06. The band gap in HSE06 is 3.46 eV, and without phonons nothing is absorbed between the two.", "The transition across r²SCAN+U's least direct gap is forbidden or nearly so: its Kane energy 2|p|²/m is under 0.01 eV. The first transition at that point whose mean Kane energy is 1 eV or more lies 1.28 eV higher.", "The polarisations' onsets lie close together: their spread, from where one reaches 1 per μm to where all do, is 0.07 eV.", "Up to 11 eV, the mean ε₂, smoothed by 0.1 eV, has a peak of 6.8 at 7.6 eV."]}, "run_times": {"this_property": ["HSE06 single point with band energies (32 atoms, 18 k-points, bands at 8 k-points, spin-polarised): 2.4 min on 16 vCPUs (AMD EPYC).", "r²SCAN+U single point with independent-particle optics (32 atoms, 105 k-points, 284 bands, k·p interpolation between the k-points, spin-polarised): 4.2 min on 16 vCPUs (AMD EPYC).", "r²SCAN+U single point with independent-particle optics (32 atoms, 105 k-points, 1 k-point for the optics, 90 empty bands, spin-polarised): 3.0 min on 16 vCPUs (AMD EPYC).", "Together these used 2.6 vCPU-hours."]}}